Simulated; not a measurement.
{"formula": "CaY", "space_group": "P3m1", "property": "Bader charges", "method": {"name": "r²SCAN, with Bader's analysis of the density", "program": "our DFT code", "known_error": "In our tests on over 100 crystals, our DFT code's and VASP's mean charges of an element differed by 0.01 e in the median, and by about 0.3 e at most, in perchlorates, where our DFT code's match a calculation with all the electrons."}, "notes": ["Sites are numbered by element in the order of the structure's list, and are given only where an element's atoms differ by 0.05 e or more.", "A Bader charge is not an oxidation state: in a salt it's usually smaller, and in an alloy it also counts how the atoms share the space.", "Our own script averages the atoms' charges, and gives any maximum of the density on a bond between two like atoms of a non-metal or metalloid to those atoms.", "Electrons between the atoms, as in an electride, count as an atom's unless the density has a maximum there.", "The remaining notes are on the crystal's structure and ground state.", "r²SCAN can give a metal moments that are too large, or that the real one lacks, and can choose the wrong order."], "caution": "The crystal's structure or ground state is in some doubt; see the notes after the results.", "structure": {"cell": {"a": 3.738, "c": 12.494}, "sites": [["Ca", "1a", 0, 0, 0], ["Ca", "1b", "1/3", "2/3", 0.2687], ["Y", "1a", 0, 0, 0.5237], ["Y", "1c", "2/3", "1/3", 0.7485]], "relaxed_in": "r²SCAN", "starting_structure": "a calculated one from the Alexandria database"}, "values": {"mean_charges_e": {"Ca": 0.59, "Y": -0.58}, "charges_of_unlike_sites_e": {"Ca1": 0.73, "Ca2": 0.44}, "mean_basin_volumes_Å3": {"Ca": 29.7, "Y": 45.8}}, "ground_state": {"method": "r²SCAN", "program": "our DFT code", "energy_above_hull_meV_per_atom": 58, "magnetic_order": "antiferromagnetic", "kind_of_order_is_decided_in_this_method": false}, "notes_on_the_results": {"notes": ["The remaining notes are on the crystal's structure and ground state.", "Another structure of this formula, one from Alexandria in space group R-3m, lies 13 meV per atom below the crystal.", "The magnetic order is undecided, since the lowest states are too close to rank with confidence."]}, "run_times": {"this_property": ["Our DFT code, r²SCAN single point with Bader charges (8 atoms, 900 k-points, spin-polarised): 6.6 min on 16 vCPUs (Intel Xeon)."]}}